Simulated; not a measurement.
{"formula": "Ga2GeO5", "space_group": "Pnnm", "property": "core-level binding energy in X-ray photoemission", "of": {"line": "O 1s"}, "method": {"name": "HSE06 without the valence electrons' spin–orbit coupling, with a core electron taken out of one atom in a supercell of 64 atoms, and the valence electrons relaxed (ΔSCF)", "program": "dft", "known_error": "In our tests without moments, this calculation in HSE06 missed 25 measured lines of B to Ti by 0.45 eV on average, mostly on the low side."}, "notes": ["The hole leaves the supercell charged. The DFT code adds 0.69 eV for its periodic images, with the electrons' permittivity of 3.3 that it gives in r²SCAN.", "Counted from the valence band's top, an energy tells as much of that top as of the atom's charge, and a spectrum that is counted from the Fermi level would lie higher.", "The sites of O are numbered as the structure lists them, and a value without a site is the mean over its atoms.", "The energies are the calculation's own, with no measured line to set their scale. In the supercell, the DFT code's search for a lower state of the electrons was off. Satellites, vibrations and surfaces are left out.", "The remaining notes are on the crystal's structure and ground state.", "The gap in r²SCAN is typically 20 to 30% too narrow, by our tests."], "structure": {"cell": {"a": 8.12, "b": 8.286, "c": 5.842}, "sites": [["Ga", "4e", 0, 0, 0.2437], ["Ga", "4g", 0.1304, 0.3601, 0], ["Ge", "4g", 0.2464, 0.7511, 0], ["O", "4g", 0.0741, 0.1367, 0], ["O", "4g", 0.1003, 0.5983, 0], ["O", "4g", 0.4309, 0.638, 0], ["O", "8h", 0.2289, 0.8732, 0.2439]], "relaxed_in": "r²SCAN", "starting_structure": "a calculated one from the Materials Cloud three-dimensional crystals database, as copied in the data set Massive Atomic Diversity"}, "values": {"binding_energy_from_the_valence_band_top_eV": 527.29, "binding_energy_from_the_valence_band_top_by_site_eV": {"O1": 526.57, "O2": 527.27, "O3": 527.59, "O4": 527.51}, "counted_from": "the valence band's top"}, "ground_state": {"method": "r²SCAN", "program": "dft", "energy_above_hull_meV_per_atom": 14, "magnetic_order": "none"}, "notes_on_the_results": {"notes": ["The same calculation in plain r²SCAN gives a mean of 528.82 eV. Part of that difference is the core's own, and alike in all of the element's crystals."]}, "run_times": {"this_property": ["HSE06 single point (32 atoms, 8 k-points): 51 s on 16 vCPUs (AMD EPYC).", "r²SCAN DFPT permittivity and Born charges with their ground state (32 atoms, 24 k-points, 96-point k-mesh for the field's response in a reduced basis): 7.3 min on 16 vCPUs (Intel Xeon).", "pydefect, image-charge correction: 1 s on 4 vCPUs (Intel Xeon).", "HSE06 ΔSCF core-level binding energy from a ground state and a spin-polarised core-hole run, 4 runs (64 atoms, 4 k-points): 8.7 to 12 min each on 16 vCPUs (AMD EPYC), summing to 38 min.", "r²SCAN single point (32 atoms, 8 k-points): 7 s on 4 vCPUs (AMD EPYC).", "r²SCAN ΔSCF core-level binding energy from a ground state and a spin-polarised core-hole run, 4 runs (64 atoms, 4 k-points): 29 to 43 s each on 16 vCPUs (AMD EPYC), summing to 2.2 min.", "Together these used 13 vCPU-hours."]}}